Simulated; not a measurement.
{"formula": "K2UAs2Se6", "space_group": "P-1", "property": "Bader charges", "method": {"name": "r²SCAN+rVV10, with Bader's analysis of the density", "program": "our DFT code", "known_error": "In our tests on over 100 crystals, our DFT code's and VASP's mean charges of an element differed by 0.01 e in the median, and by about 0.3 e at most, in perchlorates, where our DFT code's match a calculation with all the electrons."}, "notes": ["A Bader charge is not an oxidation state: in a salt it's usually smaller, and in an alloy it also counts how the atoms share the space.", "Our own script averages the atoms' charges, and gives any maximum of the density on a bond between two like atoms of a non-metal or metalloid to those atoms.", "The values leave out spin–orbit coupling.", "The remaining notes are on the crystal's structure and ground state.", "A partly filled 5f shell has several states in r²SCAN, and a calculation can end in one that is up to 0.1 eV per atom above the lowest, with another gap and another ranking of the magnetic orders. An order of the 5f electrons can distort a crystal far more here than it really does: in our tests it strained a cubic one by 3.5%.", "The ground state's moments on uranium are the spins alone, without the orbital moments that spin–orbit coupling brings. The real moments on uranium, and their order, may be quite different, or they may vanish.", "r²SCAN puts the filled 5f levels of uranium too high and the empty ones too low, so the real gap may be much wider than r²SCAN's.", "With spin–orbit coupling a gap in r²SCAN+rVV10 is usually too narrow, so it needn't be nearer the real one than the gap without.", "r²SCAN+rVV10 can choose the wrong magnetic order, or give one to a crystal that really has none."], "caution": "The crystal's structure or ground state is in some doubt; see the notes after the results.", "structure": {"cell": {"a": 7.029, "b": 7.073, "c": 8.138, "alpha": 79.92, "beta": 71.84, "gamma": 60.95}, "sites": [["K", "2i", 0.1968, 0.6616, 0.4958], ["U", "1a", 0, 0, 0], ["As", "2i", 0.3116, 0.3375, 0.0558], ["Se", "2i", 0.0305, 0.3599, 0.7905], ["Se", "2i", 0.2389, 0.0339, 0.2064], ["Se", "2i", 0.4162, 0.7005, 0.793]], "relaxed_in": "r²SCAN+rVV10", "starting_structure": "a calculated one from the Alexandria database"}, "values": {"mean_charges_e": {"K": 0.81, "U": 1.99, "As": 0.66, "Se": -0.82}, "mean_basin_volumes_Å3": {"K": 22.2, "U": 21.0, "As": 20.1, "Se": 37.1}}, "ground_state": {"method": "r²SCAN+rVV10", "program": "our DFT code", "energy_above_hull_meV_per_atom": 51, "magnetic_order": "antiferromagnetic"}, "notes_on_the_results": {"notes": ["The basins leave out 2% of the cell, where the density is under 0.001 electrons per bohr³.", "The remaining notes are on the crystal's structure and ground state.", "The crystal's relaxation began in space group C2/m with 11 atoms in the primitive cell, and didn't keep that symmetry.", "The pattern of the opposed spins is in doubt, since the order that was lowest in rougher runs seems to lack a change of structure by which the ground state gained.", "The ground state's band edges weren't searched for again with spin–orbit coupling, so its gap with that may be too wide."]}, "run_times": {"this_property": ["Our DFT code, r²SCAN+rVV10 single point with Bader charges (22 atoms, 72 k-points, spin-polarised): 9.2 min on 16 vCPUs (Intel Xeon)."]}}